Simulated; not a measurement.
{"series": "Core levels after adsorption of CF4 on monoclinic HfO₂(-111)", "what_changes": "how the surface is ended", "about": "These values are gathered from the members' own records, and the series may have further members that aren't given here. A pair of members is compared in the methods that have both. The methods disagree on it if two put it in opposite orders, each by more than any stated margin, and it's otherwise too close to tell if one is within that margin. Signs are counted likewise. A percentage is null where the mean size is within the margin. Agreement between methods doesn't show that they're right.", "quantities": [{"quantity": "F 1s binding energy from the clean face's vacuum level, in eV", "methods_and_checks": ["Plane-wave PAW DFT in VASP 6.6.1, as the difference of total energies with and without a core hole, corrected on a surface for the hole's periodic images. Each functional takes the same structure, which r²SCAN+rVV10 in our DFT code relaxed, mostly from a learned potential's proposal. Each element's binding energies are tied to one measured line, so the functionals' agreement on their size shows little, and it's their changes between members that test them. The runs have a frozen core, and on our test molecules r²SCAN's 2p shifts of Al, Si, P and S were on average 6 to 7% larger than all-electron PySCF's, by up to 0.6 eV, and some metals' were off by as large a share or more. A small shift whose initial- and final-state parts nearly cancel can be off by a larger one. A member with unlike atoms of an element gives the sort that its note names. Unless the quantity names an element, that atom can be of another element from one member to the next, as the one that binds comes first. Outside metals each face has its own zero, its vacuum level, so a change of binding energy between faces includes that of their potentials, and spectra wouldn't show it as it stands. Members can differ in their site and coverage, and their own records have the known errors."], "members": [{"member": "bare monoclinic HfO₂(-111)", "note": "1s of F in CF4, bonded to C, and to Hf of the surface; its sort is unchecked against measurements", "r²SCAN": 694.86, "HSE06": 694.88, "PBEsol": 694.7}, {"member": "hydroxylated monoclinic HfO₂(-111), with 2.3 terminal OH and 2.3 bridging OH per nm²", "note": "1s of F in CF4, bonded to C, and to Hf of the surface; its sort is unchecked against measurements", "r²SCAN": 694.43, "HSE06": 694.45, "PBEsol": 694.26}], "agreement": {"margin": 0.1, "all methods": {"on_each_member's_sign": {"agree": 2, "disagree": 0}, "on_each_pair's_order": {"agree": 1, "disagree": 0}}, "HSE06 against r²SCAN": {"on_each_member's_sign": {"agree": 2, "disagree": 0}, "on_each_pair's_order": {"agree": 1, "disagree": 0}, "mean_difference": 0.02, "mean_absolute_difference_as_percent_of_the_mean_size": 0.0, "mean_absolute_difference_in_changes_between_members_as_percent_of_their_mean_size": 0.0}, "PBEsol against r²SCAN": {"on_each_member's_sign": {"agree": 2, "disagree": 0}, "on_each_pair's_order": {"agree": 1, "disagree": 0}, "mean_difference": -0.165, "mean_absolute_difference_as_percent_of_the_mean_size": 0.0, "mean_absolute_difference_in_changes_between_members_as_percent_of_their_mean_size": 2.3}}}, {"quantity": "shift from free CF4's F bonded to C, in eV", "methods_and_checks": ["Plane-wave PAW DFT in VASP 6.6.1, as the difference of total energies with and without a core hole, corrected on a surface for the hole's periodic images. Each functional takes the same structure, which r²SCAN+rVV10 in our DFT code relaxed, mostly from a learned potential's proposal. Each element's binding energies are tied to one measured line, so the functionals' agreement on their size shows little, and it's their changes between members that test them. The runs have a frozen core, and on our test molecules r²SCAN's 2p shifts of Al, Si, P and S were on average 6 to 7% larger than all-electron PySCF's, by up to 0.6 eV, and some metals' were off by as large a share or more. A small shift whose initial- and final-state parts nearly cancel can be off by a larger one. A member with unlike atoms of an element gives the sort that its note names. Unless the quantity names an element, that atom can be of another element from one member to the next, as the one that binds comes first. Outside metals each face has its own zero, its vacuum level, so a change of binding energy between faces includes that of their potentials, and spectra wouldn't show it as it stands. Members can differ in their site and coverage, and their own records have the known errors."], "members": [{"member": "bare monoclinic HfO₂(-111)", "note": "1s of F in CF4, bonded to C, and to Hf of the surface; counted from free CF4's F bonded to C; its sort is unchecked against measurements", "r²SCAN": -0.53, "HSE06": -0.54, "PBEsol": -0.63}, {"member": "hydroxylated monoclinic HfO₂(-111), with 2.3 terminal OH and 2.3 bridging OH per nm²", "note": "1s of F in CF4, bonded to C, and to Hf of the surface; counted from free CF4's F bonded to C; its sort is unchecked against measurements", "r²SCAN": -0.96, "HSE06": -0.97, "PBEsol": -1.07}], "agreement": {"margin": 0.1, "all methods": {"on_each_member's_sign": {"agree": 2, "disagree": 0}, "on_each_pair's_order": {"agree": 1, "disagree": 0}}, "HSE06 against r²SCAN": {"on_each_member's_sign": {"agree": 2, "disagree": 0}, "on_each_pair's_order": {"agree": 1, "disagree": 0}, "mean_difference": -0.01, "mean_absolute_difference_as_percent_of_the_mean_size": 1.3, "mean_absolute_difference_in_changes_between_members_as_percent_of_their_mean_size": 0.0}, "PBEsol against r²SCAN": {"on_each_member's_sign": {"agree": 2, "disagree": 0}, "on_each_pair's_order": {"agree": 1, "disagree": 0}, "mean_difference": -0.105, "mean_absolute_difference_as_percent_of_the_mean_size": 14.1, "mean_absolute_difference_in_changes_between_members_as_percent_of_their_mean_size": 2.3}}}, {"quantity": "C 1s binding energy from the clean face's vacuum level, in eV", "methods_and_checks": ["Plane-wave PAW DFT in VASP 6.6.1, as the difference of total energies with and without a core hole, corrected on a surface for the hole's periodic images. Each functional takes the same structure, which r²SCAN+rVV10 in our DFT code relaxed, mostly from a learned potential's proposal. Each element's binding energies are tied to one measured line, so the functionals' agreement on their size shows little, and it's their changes between members that test them. The runs have a frozen core, and on our test molecules r²SCAN's 2p shifts of Al, Si, P and S were on average 6 to 7% larger than all-electron PySCF's, by up to 0.6 eV, and some metals' were off by as large a share or more. A small shift whose initial- and final-state parts nearly cancel can be off by a larger one. A member with unlike atoms of an element gives the sort that its note names. Unless the quantity names an element, that atom can be of another element from one member to the next, as the one that binds comes first. Outside metals each face has its own zero, its vacuum level, so a change of binding energy between faces includes that of their potentials, and spectra wouldn't show it as it stands. Members can differ in their site and coverage, and their own records have the known errors."], "members": [{"member": "bare monoclinic HfO₂(-111)", "note": "1s of C in CF4, bonded to 4 F; its own record has a doubt; its sort is unchecked against measurements. Its energy was slow to settle, probably as electrons drifted into a level that the hole pulls down, so every functional's value may include some or all of that transfer.", "HSE06": 301.62, "PBEsol": 300.89}, {"member": "hydroxylated monoclinic HfO₂(-111), with 2.3 terminal OH and 2.3 bridging OH per nm²", "note": "1s of C in CF4, bonded to 4 F; its own record has a doubt; its sort is unchecked against measurements. Its energy was slow to settle, probably as electrons drifted into a level that the hole pulls down, so every functional's value may include some or all of that transfer.", "HSE06": 301.26, "PBEsol": 300.54}]}, {"quantity": "shift from free CF4's C bonded to 4 F, in eV", "methods_and_checks": ["Plane-wave PAW DFT in VASP 6.6.1, as the difference of total energies with and without a core hole, corrected on a surface for the hole's periodic images. Each functional takes the same structure, which r²SCAN+rVV10 in our DFT code relaxed, mostly from a learned potential's proposal. Each element's binding energies are tied to one measured line, so the functionals' agreement on their size shows little, and it's their changes between members that test them. The runs have a frozen core, and on our test molecules r²SCAN's 2p shifts of Al, Si, P and S were on average 6 to 7% larger than all-electron PySCF's, by up to 0.6 eV, and some metals' were off by as large a share or more. A small shift whose initial- and final-state parts nearly cancel can be off by a larger one. A member with unlike atoms of an element gives the sort that its note names. Unless the quantity names an element, that atom can be of another element from one member to the next, as the one that binds comes first. Outside metals each face has its own zero, its vacuum level, so a change of binding energy between faces includes that of their potentials, and spectra wouldn't show it as it stands. Members can differ in their site and coverage, and their own records have the known errors."], "members": [{"member": "bare monoclinic HfO₂(-111)", "note": "1s of C in CF4, bonded to 4 F; counted from free CF4's C bonded to 4 F; its own record has a doubt; its sort is unchecked against measurements. Its energy was slow to settle, probably as electrons drifted into a level that the hole pulls down, so every functional's value may include some or all of that transfer.", "HSE06": -0.37, "PBEsol": -0.51}, {"member": "hydroxylated monoclinic HfO₂(-111), with 2.3 terminal OH and 2.3 bridging OH per nm²", "note": "1s of C in CF4, bonded to 4 F; counted from free CF4's C bonded to 4 F; its own record has a doubt; its sort is unchecked against measurements. Its energy was slow to settle, probably as electrons drifted into a level that the hole pulls down, so every functional's value may include some or all of that transfer.", "HSE06": -0.73, "PBEsol": -0.86}]}, {"quantity": "shift from the substrate's own line, of a surface atom that the species has changed, in eV", "methods_and_checks": ["Plane-wave PAW DFT in VASP 6.6.1, as the difference of total energies with and without a core hole, corrected on a surface for the hole's periodic images. Each functional takes the same structure, which r²SCAN+rVV10 in our DFT code relaxed, mostly from a learned potential's proposal. Each element's binding energies are tied to one measured line, so the functionals' agreement on their size shows little, and it's their changes between members that test them. The runs have a frozen core, and on our test molecules r²SCAN's 2p shifts of Al, Si, P and S were on average 6 to 7% larger than all-electron PySCF's, by up to 0.6 eV, and some metals' were off by as large a share or more. A small shift whose initial- and final-state parts nearly cancel can be off by a larger one. A member with unlike atoms of an element gives the sort that its note names. Unless the quantity names an element, that atom can be of another element from one member to the next, as the one that binds comes first. Outside metals each face has its own zero, its vacuum level, so a change of binding energy between faces includes that of their potentials, and spectra wouldn't show it as it stands. Members can differ in their site and coverage, and their own records have the known errors."], "members": [{"member": "bare monoclinic HfO₂(-111)", "note": "4f7/2 of surface Hf bonded to 6 O, and to F of the species; its sort is unchecked against measurements", "r²SCAN": 0.29, "HSE06": 0.33, "PBEsol": 0.29}, {"member": "hydroxylated monoclinic HfO₂(-111), with 2.3 terminal OH and 2.3 bridging OH per nm²", "note": "4f7/2 of surface Hf bonded to 6 O, and to F of the species; its sort is unchecked against measurements", "r²SCAN": 0.21, "HSE06": 0.24, "PBEsol": 0.22}], "agreement": {"margin": 0.1, "all methods": {"on_each_member's_sign": {"agree": 2, "disagree": 0}, "on_each_pair's_order": {"agree": 0, "disagree": 0, "too_close_to_tell": 1}}, "HSE06 against r²SCAN": {"on_each_member's_sign": {"agree": 2, "disagree": 0}, "on_each_pair's_order": {"agree": 0, "disagree": 0, "too_close_to_tell": 1}, "mean_difference": 0.035, "mean_absolute_difference_as_percent_of_the_mean_size": 14.0, "mean_absolute_difference_in_changes_between_members_as_percent_of_their_mean_size": null}, "PBEsol against r²SCAN": {"on_each_member's_sign": {"agree": 2, "disagree": 0}, "on_each_pair's_order": {"agree": 0, "disagree": 0, "too_close_to_tell": 1}, "mean_difference": 0.005, "mean_absolute_difference_as_percent_of_the_mean_size": 2.0, "mean_absolute_difference_in_changes_between_members_as_percent_of_their_mean_size": null}}}]}